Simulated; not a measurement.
{"formula": "Cu2Al2TeS3", "space_group": "C2", "property": "large polarons", "method": {"name": "r²SCAN, by Fröhlich's model and Feynman's solution of it, from the band masses, the Born charges and the vibrations at Γ", "program": "dft", "known_error": "In our tests on six simple semiconductors and halides, the electrons' coupling lay within 20% of the value that follows from measurements in five (listed by Devreese, arXiv:cond-mat/0004497) and was half of it in CuCl (whose measured phonon we took from memory), and holes, edges of d or f bands and compounds of Pb, Bi or Po weren't tested."}, "notes": ["Spin–orbit coupling is left out. Where an edge is made of the levels of Te, other than s levels, it can change that carrier's mass severalfold, and the other values change with the mass.", "Masses are in electron masses, at the polar phonons' energy from each band edge, and α is the Fröhlich coupling. The model leaves out short-range forces, which can trap a carrier whatever its α.", "Here k is in the reciprocal vectors of the cell that is given.", "The remaining notes are on the crystal's structure and ground state.", "r²SCAN puts Cu's and Ag's filled d levels too high, so such a compound's gap is typically 0.6 to 1.1 eV too narrow, and can close."], "values": {"electron_frohlich_coupling": 0.307, "electron_polaron_binding_meV": 15, "electron_polaron_mass_m_e": 0.3, "hole_frohlich_coupling": 0.526, "hole_polaron_binding_meV": 26, "hole_polaron_mass_m_e": 0.89, "mean_longitudinal_polar_phonon_meV": 49}, "structure": {"cell": {"a": 12.073, "b": 5.477, "c": 5.485, "beta": 116.09}, "sites": [["Cu", "4c", 0.1373, 0, 0.8612], ["Al", "4c", 0.1321, 0.5441, 0.4006], ["Te", "2a", 0, 0.2658, 0], ["S", "2b", 0, 0.7727, 0.5], ["S", "4c", 0.25, 0.2785, 0.7402]], "relaxed_in": "r²SCAN", "starting_structure": "a calculated one from the Open Quantum Materials Database"}, "ground_state": {"method": "r²SCAN", "program": "dft", "energy_above_hull_meV_per_atom": 46, "magnetic_order": "none"}, "notes_on_the_results": {"notes": ["ε∞ is 6.75 and ε₀ is 8.79, and 1/ε∞ − 1/ε₀, as a mean over directions, is 0.0344. The longitudinal polar modes that screen most lie between 32 and 58 meV.", "Electrons, at Γ: the conductivity mass is 0.29, and α uses ⟨√m⟩² = 0.28. Summed over the polar modes, α is 0.31, and with a mean phonon of 49 meV the length √(ħ/2mω) is 16.8 Å. The polaron is bound by 15.0 meV, and its mass is 0.30.", "Holes, at Γ: the conductivity mass is 0.80, and α uses ⟨√m⟩² = 0.84. Summed over the polar modes, α is 0.53, and with a mean phonon of 49 meV the length √(ħ/2mω) is 9.6 Å. The polaron is bound by 25.9 meV, and its mass is 0.89. With the band's anisotropy, the coupling adds to the polaron's mass, to first order, as α = 0.67 would in a round band. By direction and band, the masses run from about 0.28 to 2.6 or more, so one mass stands for them only roughly. Another valley at the zone-boundary point k = (0.5, 0.5, −0.5), 0.13 eV further from the gap, is left out.", "Each band within 0.12 eV of an edge is calculated out to 0.4 Å⁻¹ from it, and interpolated smoothly between the calculated directions. The conductivity mass is from the carriers' mean squared speed in those bands, by Boltzmann's weights. Their kT is set to two fifths of the phonons' energy, so that a parabolic band's current would be carried at that energy.", "For the coupling and the range of masses, a band is taken as a parabola in each direction, which understates α and the polaron's mass where it flattens further out. Where it doesn't reach the phonons' energy, the parabola is fitted where it comes nearest to that, and is rough. In the coupling, a split-off band counts by its Boltzmann factor at 300 K, or is left out if it's over 0.04 eV away and flat in some direction. A polaron's mass is the conductivity mass times the factor that Feynman's whole solution gives for the ellipsoid that best fits its band."]}, "run_times": {"this_property": ["r²SCAN DFPT Γ-point phonons, permittivity and Born charges with their ground state (8 atoms, 96 k-points, further k-points of its own for the field's response): 49 s on 16 vCPUs (AMD EPYC).", "r²SCAN single point with band energies, 4 runs (8 atoms, 60 k-points): from 15 s (bands at 37 k-points) to 25 s (bands at 105 k-points) on 4 vCPUs (AMD EPYC), summing to 72 s.", "Together these used 18 vCPU-minutes."]}}